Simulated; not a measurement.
{"molecule": "HfHCl2", "what": "How dichlorohydridohafnium ionises, takes up an electron and breaks into ions, in the gas", "formula": "HCl2Hf", "about": "Each species is calculated as one molecule in vacuum, in its lowest form found. Molecules are chosen to fill series, and some have never been made.", "series": ["The ions of MHCl2, in the gas", "The ions of HfCl2X, in the gas", "The ions of HfHX2, in the gas", "The ions of HfHₙCl2, in the gas", "The ions of HfH₃₋ₙClₙ, in the gas", "The ions of HfHClₙ, in the gas", "Ions by the loss of H from MHCl2, in the gas", "Ions by the loss of X from HfCl2X, in the gas", "Ions by the loss of H from HfHX2, in the gas", "Ions by the loss of H from HfH₃₋ₙClₙ, in the gas", "Ions by the loss of H from HfHClₙ, in the gas", "Ions by the loss of Cl from MHCl2, in the gas", "Ions by the loss of Cl from HfCl2X, in the gas", "Ions by the loss of X from HfHX2, in the gas", "Ions by the loss of Cl from HfHₙCl2, in the gas", "Ions by the loss of Cl from HfH₃₋ₙClₙ, in the gas", "Ions by the loss of Cl from HfHClₙ, in the gas"], "method": {"program": "PySCF 2.15.1, with density fitting. Our own code converges most of its orbitals, by direct minimisation, moves the atoms, and does some of its sums in a faster order.", "structures": "Relaxed in ωB97X-D3(BJ) and def2-TZVP (def2-SVP on C and H past 12 atoms), with core potentials beyond Kr, and with diffuse s and p functions for an anion. Differences of its forces gave the harmonic vibrations. Hirshfeld's charges and spins rest on spherical, spin-restricted Hartree–Fock atoms in their ground configurations, with fractional fillings.", "search": "A neutral's shapes, conformers and spins were searched with the learned potential OrbMol-v2, and then with DFT. Each ion was relaxed in its likely spins, first in def2-SVP, from the neutral's structure, from forms that the potential proposed and, with up to 8 atoms, from stretched and bent ones. It's the lowest form that any start reached, even if its bonds changed. Other isomers weren't searched for, and may lie lower.", "energies": "Differences of single points on those structures, with all electrons and scalar relativity (X2C), in x2c-TZVPPall with diffuse s, p and d functions (on H, x2c-TZVPall with a diffuse s). Each electronic state is the lowest found in ωB97X-D3(BJ), and the other methods start from it. Open shells are unrestricted, and so is a singlet where that was found to lower it. The main method is ωB97M-V, whose VV10 term is added after convergence, and B2GP-PLYP is a double hybrid. Each species has the spin that is lowest in ωB97M-V, unless all three other functionals put another lower. PBE0, and r²SCAN more so, tend to spread a hole or an extra electron too widely, which makes such ions too stable. An anion counts only if it holds its electron, in ωB97M-V and at its own structure, since the energy of one that doesn't depends on the basis.", "CCSD(T)": "On BHandHLYP's determinant of the same state, in x2c-QZVPPall with diffuse s to f functions (on H, x2c-TZVPPall with diffuse s and p). The empty orbitals are cut to the natural ones with fillings over about 10⁻⁴, and MP2 adds the rest. The valence is correlated, with the outer core of groups 1 to 12 and the filled d shell of groups 13 and 14. It isn't extrapolated to a complete basis.", "shared_terms": "Every method's value includes the same spin–orbit shift, from two-component X2C with Boettger's screening, in a split-valence basis, with 30% exact and 70% non-collinear Slater exchange, whose spin part is scaled where a transition metal's spin would otherwise change. In tests that scaling itself lowered a state by up to 0.14 eV (2% of an ionisation energy), and which states had it isn't recorded. The shift can also miss much of a degenerate level's lowering, which matters most in small radicals of heavy metals. Adiabatic values and thresholds are for 0 K, with the same unscaled zero-point energies. Vertical ones have none. An affinity is positive where the anion lies below the neutral.", "neutrals_whose_search_was_refined_in_PBE0-D3(BJ)_in_dft": ["HfHCl2", "HfCl2"]}, "checks_against_measurements": ["On 24 measured vertical ionisation energies of transition metals' compounds (d⁰ and d¹⁰ halides and oxides, metallocenes and two carbonyls), ωB97M-V is off by a mean of 0.22 eV (2.3%), which passes the limit of 5% that was set beforehand, as do its trends. It had no case like this one, so this counts as unchecked.", "On 23 measured adiabatic ionisation energies of transition metals' compounds (small oxides, carbonyls, Cp compounds and three monofluorides), ωB97M-V is off by a mean of 0.22 eV (2.9%), which passes the limit of 5% that was set beforehand, as do its trends. It had no case like this one, so this counts as unchecked.", "On 36 measured adiabatic electron affinities of transition metals' compounds (mostly oxides and carbonyls, with only two halides), ωB97M-V is off by a mean of 0.20 eV (9.8%), which passes the limit of 12% that was set beforehand, as do its trends. It had no case like this one, so this counts as unchecked.", "On 14 measured vertical detachment energies (two thirds of them of metal halides' closed-shell anions), ωB97M-V is off by a mean of 0.13 eV (2.7%), but that is too few to judge. It gave no value for 1 more. Its mean signed error is -2.0%, and its largest is 0.22 eV. Its differences between related molecules are 17% off, and 5 of the 5 that are clearly not zero have the right sign. The other methods' mean errors are PBE0-D3(BJ) 11.1% on 14, r²SCAN-D4 15.0% on 14, B2GP-PLYP-D3(BJ) 5.4% on 14, CCSD(T) 1.2% on 14.", "On 16 measured thresholds of dissociative ionisation (of halomethanes, three hydrides and three carbonyls), ωB97M-V is off by a mean of 0.25 eV (2.1%), which passes the limit of 3% that was set beforehand, as do its trends. It had no case like this one, so this counts as unchecked.", "Vertical affinities and the other thresholds have no check of their own."], "check_of_the_search": "120 of these molecules, of up to 25 atoms, were drawn at random and calculated again from other starts, with twice the search. Of 63 main-group ones, 59 kept their ionisation energies and adiabatic affinity within 0.05 eV (about 0.5% of an ionisation energy), and in 1 a value changed by over 0.2 eV or only one search found the ion. Of 57 with a transition metal, 54 kept their ionisation energies and adiabatic affinity within 0.05 eV (about 0.5% of an ionisation energy), and in none a value changed by over 0.2 eV or only one search found the ion.", "check_in_a_second_code": "Psi4 1.11 repeated ωB97M-V's single points for 56 small molecules drawn at random, from its own first guess and with no search for the electronic state. Of 99 adiabatic ionisation energies and affinities, 88 agree within 0.02 eV (about 0.2% of an ionisation energy, or 1% of an affinity), and 9 differ by over 0.1 eV. In 8 of those Psi4's total energies are the higher, as they would be if it stopped in a higher state. The median difference is 0.3 meV. ", "doubts": ["Some of these results are doubtful; see the notes after them."], "ionisation": {"vertical_ionisation_energy": {"eV": {"ωB97M-V": 7.97, "PBE0-D3(BJ)": 8.02, "r²SCAN-D4": 8.09, "B2GP-PLYP-D3(BJ)": 7.97, "CCSD(T)": 7.95}, "agreement": "They agree on its sign, and span 0.14 eV (2% of ωB97M-V's).", "of_which_eV": {"spin–orbit": 0.02}}, "adiabatic_ionisation_energy": {"eV": {"ωB97M-V": 7.57, "PBE0-D3(BJ)": 7.55, "r²SCAN-D4": 7.58, "B2GP-PLYP-D3(BJ)": 7.56, "CCSD(T)": 7.58}, "agreement": "They agree on its sign, and span 0.03 eV (0% of ωB97M-V's).", "of_which_eV": {"zero-point": 0.05, "spin–orbit": -0.01}}, "the_ion's_relaxation_from_the_neutral's_structure_in_ωB97M-V_eV": -0.42, "the_orbital_that_is_emptied_in_ωB97M-V": {"percent_on": {"Hf 5d": 65, "Hf 6s": 27, "beyond the free atoms' filled and partly filled shells": 8}, "rms_radius_Å": 1.5, "without_that_electron_it_is_a": "singlet"}}, "attachment": {"vertical_electron_affinity": {"eV": {"ωB97M-V": 1.0, "PBE0-D3(BJ)": 0.92, "r²SCAN-D4": 0.86, "B2GP-PLYP-D3(BJ)": 1.02, "CCSD(T)": 1.13}, "agreement": "They agree on its sign, and span 0.27 eV (27% of ωB97M-V's).", "of_which_eV": {"spin–orbit": 0.03}}, "adiabatic_electron_affinity": {"eV": {"ωB97M-V": 1.05, "PBE0-D3(BJ)": 1.01, "r²SCAN-D4": 1.04, "B2GP-PLYP-D3(BJ)": 1.06, "CCSD(T)": 1.19}, "agreement": "They agree on its sign, and span 0.18 eV (17% of ωB97M-V's).", "of_which_eV": {"zero-point": 0.05, "spin–orbit": 0.03}}, "anion's_vertical_detachment_energy": {"eV": {"ωB97M-V": 1.15, "PBE0-D3(BJ)": 1.12, "r²SCAN-D4": 1.16, "B2GP-PLYP-D3(BJ)": 1.15, "CCSD(T)": 1.27}, "agreement": "They agree on its sign, and span 0.15 eV (13% of ωB97M-V's).", "of_which_eV": {"spin–orbit": 0.04}}, "the_ion's_relaxation_from_the_neutral's_structure_in_ωB97M-V_eV": 0.0, "the_extra_electron's_orbital_in_the_relaxed_anion_in_ωB97M-V": {"percent_on": {"Hf 5d": 57, "Hf 6s": 35, "beyond the free atoms' filled and partly filled shells": 6}, "rms_radius_Å": 2.0, "without_that_electron_it_is_a": "doublet"}}, "breaking": {"a_threshold_is": "The least energy that an electron has to bring, for two parts at rest in their lowest forms. An ion can appear later than that, since no barrier or rate of breaking is calculated, and attachment happens only at the molecule's resonances, which aren't calculated either. A negative threshold means that the step gives out energy. To break a bond into neutrals or an ion pair, an electron usually has to excite the molecule first, which can take several eV more than the energy given. Only the breaks that are listed were calculated, and another, such as one within a ligand or the loss of H2 or HX, may need less.", "breaks": [{"parts": [{"species": "HfCl2", "name": "hafnium dichloride", "spins": {"HfCl2": "singlet", "HfCl2⁺": "doublet", "HfCl2⁻": "doublet"}, "in_ωB97M-V_eV": {"adiabatic ionisation energy": 7.66, "adiabatic electron affinity": 1.25}}, {"species": "H", "name": "hydrogen atom", "spins": {"H": "doublet", "H⁺": "singlet", "H⁻": "singlet"}, "in_ωB97M-V_eV": {"adiabatic ionisation energy": 13.45, "adiabatic electron affinity": 0.76}}], "thresholds": [{"bond dissociation energy at 0 K": "HfHCl2 → HfCl2 + H", "eV": {"ωB97M-V": 2.92, "PBE0-D3(BJ)": 3.01, "r²SCAN-D4": 3.15, "B2GP-PLYP-D3(BJ)": 2.97, "CCSD(T)": 2.96}, "agreement": "They agree on its sign, and span 0.23 eV (8% of ωB97M-V's).", "of_which_eV": {"zero-point": -0.13, "spin–orbit": -0.04}}, {"dissociative ionisation": "e⁻ + HfHCl2 → HfCl2⁺ + H + 2 e⁻", "eV": {"ωB97M-V": 10.58, "PBE0-D3(BJ)": 10.42, "r²SCAN-D4": 10.5, "B2GP-PLYP-D3(BJ)": 10.44, "CCSD(T)": 10.58}, "agreement": "They agree on its sign, and span 0.16 eV (2% of ωB97M-V's).", "of_which_eV": {"zero-point": -0.12, "spin–orbit": 0.0}, "dissociation_energy_of_HfHCl2⁺_into_these_in_ωB97M-V_eV": 3.01}, {"dissociative ionisation": "e⁻ + HfHCl2 → HfCl2 + H⁺ + 2 e⁻", "eV": {"ωB97M-V": 16.37, "PBE0-D3(BJ)": 16.65, "r²SCAN-D4": 16.76, "B2GP-PLYP-D3(BJ)": 16.55, "CCSD(T)": 16.56}, "agreement": "They agree on its sign, and span 0.39 eV (2% of ωB97M-V's).", "of_which_eV": {"zero-point": -0.13, "spin–orbit": -0.04}, "dissociation_energy_of_HfHCl2⁺_into_these_in_ωB97M-V_eV": 8.8}, {"dissociative attachment": "e⁻ + HfHCl2 → HfCl2⁻ + H", "eV": {"ωB97M-V": 1.67, "PBE0-D3(BJ)": 1.73, "r²SCAN-D4": 1.91, "B2GP-PLYP-D3(BJ)": 1.62, "CCSD(T)": 1.62}, "agreement": "They agree on its sign, and span 0.29 eV (17% of ωB97M-V's).", "of_which_eV": {"zero-point": -0.14, "spin–orbit": -0.09}, "dissociation_energy_of_HfHCl2⁻_into_these_in_ωB97M-V_eV": 2.71}, {"dissociative attachment": "e⁻ + HfHCl2 → HfCl2 + H⁻", "eV": {"ωB97M-V": 2.16, "PBE0-D3(BJ)": 2.43, "r²SCAN-D4": 2.47, "B2GP-PLYP-D3(BJ)": 2.47, "CCSD(T)": 2.24}, "agreement": "They agree on its sign, and span 0.31 eV (14% of ωB97M-V's).", "of_which_eV": {"zero-point": -0.13, "spin–orbit": -0.04}, "dissociation_energy_of_HfHCl2⁻_into_these_in_ωB97M-V_eV": 3.2}, {"ion pair": "e⁻ + HfHCl2 → HfCl2⁺ + H⁻ + e⁻", "eV": {"ωB97M-V": 9.82, "PBE0-D3(BJ)": 9.83, "r²SCAN-D4": 9.82, "B2GP-PLYP-D3(BJ)": 9.93, "CCSD(T)": 9.86}, "agreement": "They agree on its sign, and span 0.11 eV (1% of ωB97M-V's).", "of_which_eV": {"zero-point": -0.12, "spin–orbit": 0.0}}]}, {"parts": [{"species": "HfHCl", "name": "chlorohydridohafnium", "spins": {"HfHCl": "singlet", "HfHCl⁺": "doublet", "HfHCl⁻": "doublet"}, "in_ωB97M-V_eV": {"adiabatic ionisation energy": 7.27, "adiabatic electron affinity": 0.94}}, {"species": "Cl", "name": "chlorine atom", "spins": {"Cl": "doublet", "Cl⁺": "triplet", "Cl⁻": "singlet"}, "in_ωB97M-V_eV": {"adiabatic ionisation energy": 12.99, "adiabatic electron affinity": 3.59}}], "thresholds": [{"bond dissociation energy at 0 K": "HfHCl2 → HfHCl + Cl", "eV": {"ωB97M-V": 5.3, "PBE0-D3(BJ)": 5.4, "r²SCAN-D4": 5.54, "B2GP-PLYP-D3(BJ)": 5.44, "CCSD(T)": 5.31}, "agreement": "They agree on its sign, and span 0.24 eV (5% of ωB97M-V's).", "of_which_eV": {"zero-point": -0.03, "spin–orbit": -0.11}}, {"dissociative ionisation": "e⁻ + HfHCl2 → HfHCl⁺ + Cl + 2 e⁻", "eV": {"ωB97M-V": 12.58, "PBE0-D3(BJ)": 12.53, "r²SCAN-D4": 12.66, "B2GP-PLYP-D3(BJ)": 12.57, "CCSD(T)": 12.58}, "agreement": "They agree on its sign, and span 0.13 eV (1% of ωB97M-V's).", "of_which_eV": {"zero-point": -0.01, "spin–orbit": -0.05}, "dissociation_energy_of_HfHCl2⁺_into_these_in_ωB97M-V_eV": 5.0}, {"dissociative ionisation": "e⁻ + HfHCl2 → HfHCl + Cl⁺ + 2 e⁻", "eV": {"ωB97M-V": 18.29, "PBE0-D3(BJ)": 18.37, "r²SCAN-D4": 18.57, "B2GP-PLYP-D3(BJ)": 18.33, "CCSD(T)": 18.21}, "agreement": "They agree on its sign, and span 0.36 eV (2% of ωB97M-V's).", "of_which_eV": {"zero-point": -0.03, "spin–orbit": -0.08}, "dissociation_energy_of_HfHCl2⁺_into_these_in_ωB97M-V_eV": 10.72}, {"dissociative attachment": "e⁻ + HfHCl2 → HfHCl⁻ + Cl", "eV": {"ωB97M-V": 4.36, "PBE0-D3(BJ)": 4.48, "r²SCAN-D4": 4.64, "B2GP-PLYP-D3(BJ)": 4.43, "CCSD(T)": 4.27}, "agreement": "They agree on its sign, and span 0.37 eV (8% of ωB97M-V's).", "of_which_eV": {"zero-point": -0.07, "spin–orbit": -0.15}, "dissociation_energy_of_HfHCl2⁻_into_these_in_ωB97M-V_eV": 5.41}, {"dissociative attachment": "e⁻ + HfHCl2 → HfHCl + Cl⁻", "eV": {"ωB97M-V": 1.72, "PBE0-D3(BJ)": 1.88, "r²SCAN-D4": 1.97, "B2GP-PLYP-D3(BJ)": 1.93, "CCSD(T)": 1.78}, "agreement": "They agree on its sign, and span 0.25 eV (15% of ωB97M-V's).", "of_which_eV": {"zero-point": -0.03, "spin–orbit": -0.07}, "dissociation_energy_of_HfHCl2⁻_into_these_in_ωB97M-V_eV": 2.76}, {"ion pair": "e⁻ + HfHCl2 → HfHCl⁺ + Cl⁻ + e⁻", "eV": {"ωB97M-V": 8.99, "PBE0-D3(BJ)": 9.01, "r²SCAN-D4": 9.09, "B2GP-PLYP-D3(BJ)": 9.06, "CCSD(T)": 9.05}, "agreement": "They agree on its sign, and span 0.10 eV (1% of ωB97M-V's).", "of_which_eV": {"zero-point": -0.01, "spin–orbit": -0.01}}]}], "notes": ["In ωB97M-V the lowest dissociative ionisation here is e⁻ + HfHCl2 → HfCl2⁺ + H + 2 e⁻, at 10.58 eV. It's the lowest in the other methods too.", "In ωB97M-V the lowest dissociative attachment here is e⁻ + HfHCl2 → HfCl2⁻ + H, at 1.67 eV. It's the lowest in the other methods too."]}, "structures": [{"species": "HfHCl2", "spin": "doublet", "⟨S²⟩_in_ωB97M-V": 0.75, "in_ωB97X-D3(BJ)": {"parts": [{"part": "Hf", "count": 1, "Hirshfeld_charge_e": 0.58, "Hirshfeld_spin": 0.95}, {"part": "H", "count": 1, "distances_Å": {"Hf–H": 1.874}, "Hirshfeld_charge_e": -0.18, "Hirshfeld_spin": 0.01}, {"part": "Cl", "count": 2, "distances_Å": {"Hf–Cl": 2.332}, "Hirshfeld_charge_e": -0.2, "Hirshfeld_spin": 0.02}], "angles_degrees": {"Cl–Hf–Cl": [126], "Cl–Hf–H": [117]}, "zero_point_energy_eV": 0.183, "harmonic_wavenumbers_cm⁻¹": "80 118 369 378 518 1485", "atoms_Å": "Hf 0.000 0.000 0.000; H 0.771 -1.109 -1.299; Cl 0.178 2.301 -0.334; Cl -1.049 -1.056 1.794"}}, {"species": "HfHCl2⁺", "spin": "singlet", "spins_relaxed": ["singlet", "triplet"], "starts_relaxed": {"by the learned potential": 40, "by DFT": 10}, "in_ωB97X-D3(BJ)": {"parts": [{"part": "Hf", "count": 1, "Hirshfeld_charge_e": 1.12}, {"part": "H", "count": 1, "distances_Å": {"Hf–H": 1.795}, "Hirshfeld_charge_e": -0.1}, {"part": "Cl", "count": 2, "distances_Å": {"Hf–Cl": 2.242}, "Hirshfeld_charge_e": -0.01}], "angles_degrees": {"Cl–Hf–Cl": [111], "Cl–Hf–H": [102, 103]}, "zero_point_energy_eV": 0.232, "harmonic_wavenumbers_cm⁻¹": "103 350 440 460 572 1814", "atoms_Å": "Hf 0.000 0.000 0.000; H -0.034 -0.930 -1.534; Cl -0.560 2.068 -0.661; Cl -1.671 -0.933 1.166"}}, {"species": "HfHCl2⁻", "spin": "singlet", "⟨S²⟩_in_ωB97M-V": 0.01, "spins_relaxed": ["singlet", "triplet"], "electronic_energies_of_other_low_spins_over_this_one_eV": {"triplet": {"ωB97M-V": 0.25, "PBE0-D3(BJ)": 0.13, "r²SCAN-D4": 0.16, "B2GP-PLYP-D3(BJ)": 0.31}}, "starts_relaxed": {"by the learned potential": 40, "by DFT": 16}, "in_ωB97X-D3(BJ)": {"parts": [{"part": "Hf", "count": 1, "Hirshfeld_charge_e": -0.07}, {"part": "H", "count": 1, "distances_Å": {"Hf–H": 1.943}, "Hirshfeld_charge_e": -0.24}, {"part": "Cl", "count": 2, "distances_Å": {"Hf–Cl": 2.395}, "Hirshfeld_charge_e": -0.34}], "angles_degrees": {"Cl–Hf–Cl": [132], "Cl–Hf–H": [114]}, "zero_point_energy_eV": 0.128, "harmonic_wavenumbers_cm⁻¹": "44 173 194 309 320 1027", "atoms_Å": "Hf 0.000 0.000 0.000; H 0.796 -1.156 -1.343; Cl 0.249 2.341 -0.438; Cl -1.059 -1.183 1.794"}}], "notes_on_the_results": {"doubts": ["In the reference determinant of CCSD(T), HfCl2 is a mixture of spins (⟨S²⟩ is 0.51, against 0.00 for a pure singlet), which makes CCSD(T) and B2GP-PLYP-D3(BJ) less sure.", "In ωB97M-V, HfHCl is a mixture of spins (⟨S²⟩ is 0.26, against 0.00 for a pure singlet), and no energy is corrected for that."]}, "run_times": ["ωB97X-D3(BJ) relaxations of a neutral species, with its vibrations, and its single points in four functionals and with spin–orbit coupling, and its ions at that structure, its Hartree–Fock orbitals and its dipole in small fields, in PySCF, 5 runs (1 to 4 atoms): 6 to 482 s each on 4 vCPUs (AMD EPYC).", "CCSD(T) in a quadruple-zeta basis, in PySCF, 9 runs (3 to 4 atoms): 103 to 742 s each on 8 vCPUs (AMD EPYC, Intel Xeon).", "search over the ions' shapes, conformers and spins, with the learned potential OrbMol-v2, 3 runs (3 to 4 atoms): 16 to 24 s each on 4 vCPUs (AMD EPYC).", "ωB97X-D3(BJ) relaxations of a cation, with its vibrations, and its single points in four functionals and with spin–orbit coupling, in PySCF, 5 runs (1 to 4 atoms): 4 to 264 s each on 4 vCPUs (AMD EPYC).", "ωB97X-D3(BJ) relaxations of an anion, with its vibrations, and its single points in four functionals and with spin–orbit coupling, in PySCF, 5 runs (1 to 4 atoms): 4 to 629 s each on 4 vCPUs (AMD EPYC, Intel Xeon).", "CCSD(T) in a quadruple-zeta basis, in PySCF, 9 runs (1 to 3 atoms): 4 to 425 s each on 4 vCPUs (AMD EPYC).", "search over shapes, conformers and spins, with the learned potential OrbMol-v2 (3 atoms): 10 s on 4 vCPUs (Intel Xeon).", "a repeat of two charges' ωB97M-V single points, for the orbital between them, in PySCF (4 atoms): 35 s on 4 vCPUs (AMD EPYC)."]}